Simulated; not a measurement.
{"formula": "Cs3NaU2S6", "space_group": "C2/m", "property": "electric field gradients and quadrupole couplings", "method": {"name": "r²SCAN+rVV10", "program": "dft", "known_error": "In our tests on 74 crystals, none a known magnet or with a U, 83 quadrupole couplings lay typically 10% from the measured ones, but small ones can be far off, and in four salts with nearly degenerate d orbitals Fe's Mössbauer splittings were mostly 1.6 to 3 times too large."}, "notes": ["The gradients are for atoms at rest. Vzz is the tensor's principal value of largest size. A coupling is the size of eQVzz/h, for the isotope's tabulated quadrupole moment Q (Stone, IAEA, INDC(NDS)-0833, 2021). A site's number counts its element's sites in the structure's order.", "Spin–orbit coupling is left out, which can move the gradients at and beside U. In our tests it moved some heavy elements' by next to nothing, and Bi's in Bi₂Se₃ by over half.", "The gradients are those of the magnetic state, whose order, uneven filling of the orbitals or slight distortion can give a site a gradient or an asymmetry that the structure's symmetry forbids. Where it makes a site's atoms differ, the largest is given. An NQR line leaves out the hyperfine field of that order, which would split it.", "The remaining notes are on the crystal's structure and ground state.", "A partly filled 5f shell has several states in r²SCAN, and a calculation can end in one that is up to 0.1 eV per atom above the lowest, with another gap and another ranking of the magnetic orders.", "The ground state's moments on uranium are the spins alone, without the orbital moments that spin–orbit coupling brings. The real moments on uranium, and their order, may be quite different, or they may vanish.", "r²SCAN puts the filled 5f levels of uranium too high and the empty ones too low, which can close a gap, and then makes its magnetic order unreliable.", "The ground state's two gaps alone don't show whether spin–orbit coupling has inverted the bands.", "r²SCAN+rVV10 can give a metal moments that are too large, or that the real one lacks, and can choose the wrong order."], "caution": "Some of these results are doubtful; see the notes after them.", "structure": {"cell": {"a": 7.146, "b": 12.382, "c": 8.334, "beta": 106.41}, "sites": [["Cs", "2a", 0, 0, 0], ["Cs", "4g", 0, 0.3439, 0], ["Na", "2d", 0, 0.5, 0.5], ["U", "4h", 0, 0.1672, 0.5], ["S", "4i", 0.2017, 0, 0.6804], ["S", "8j", 0.2427, 0.3191, 0.6865]], "relaxed_in": "r²SCAN+rVV10", "starting_structure": "a calculated one from the Alexandria database"}, "values": {"sites": {"Cs1": {"Vzz_1e21_V_per_m2": -18.2, "asymmetry": 0.13, "isotope": "133Cs", "quadrupole_coupling_size_MHz": 1.51, "highest_NQR_line_MHz": 0.323}, "Cs2": {"Vzz_1e21_V_per_m2": -17.2, "asymmetry": 0.0, "isotope": "133Cs", "quadrupole_coupling_size_MHz": 1.43, "highest_NQR_line_MHz": 0.306}, "Na": {"Vzz_1e21_V_per_m2": 0.42, "asymmetry": 0.39, "Vzz_axis": "at 68° to its shortest bond (to S)", "isotope": "23Na", "quadrupole_coupling_size_MHz": 1.05, "highest_NQR_line_MHz": 0.539}, "U": {"Vzz_1e21_V_per_m2": null}, "S1": {"Vzz_1e21_V_per_m2": 0.47, "asymmetry": 0.91, "isotope": "33S", "quadrupole_coupling_size_MHz": 0.788, "highest_NQR_line_MHz": 0.445}, "S2": {"Vzz_1e21_V_per_m2": 0.27, "asymmetry": 0.94, "isotope": "33S", "quadrupole_coupling_size_MHz": 0.453, "highest_NQR_line_MHz": 0.258}}}, "ground_state": {"method": "r²SCAN+rVV10", "program": "dft", "energy_above_hull_meV_per_atom": 0, "magnetic_order": "ferromagnetic", "kind_of_order_is_decided_in_this_method": false}, "notes_on_the_results": {"notes": ["In 10²¹ V/m², Vzz comes out as +3.99 (asymmetry 0.32) at U. That isn't given as a value, since the f shell may be partly filled, and this calculation can't be relied on for which of its orbitals are filled.", "At Cs1, Cs2, S1 and S2, a coarser mesh of k-points may change the gradient by up to a quarter, or by 0.04 × 10²¹ V/m² where it is small.", "Where the asymmetry is near 1, Vzz's sign and axis say little.", "The remaining notes are on the crystal's structure and ground state.", "The magnetic order is undecided, since the states that were compared may fill their orbitals differently.", "The ground state's bands, in r²SCAN+rVV10, touch or overlap only slightly, and that functional can close a real gap."]}, "run_times": {"this_property": ["r²SCAN+rVV10 single point with electric field gradients, 2 runs (12 atoms, spin-polarised): 84 s (240 k-points) and 3.8 min (567 k-points) on 16 vCPUs (Intel Xeon)."]}}